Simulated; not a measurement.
{"formula": "Ta6NbAl", "space_group": "Cmmm", "property": "relaxed structure and formation energy", "method": {"name": "r²SCAN", "program": "dft", "known_error": "On alloys and other crystals with few anions or none in our tests, it missed measured formation enthalpies by 0.05 eV per atom and volumes by 1.5% on average. Its competing phases and elements may have used any of our builds. Put on one zero, their energies agreed within 0.13 meV per atom in nine of ten, but about one magnetic run in fifty ended in another state."}, "notes": ["A learned potential took the relaxation's first steps, and DFT finished it. No distortion of lower symmetry was looked for, except any that an order of spins or orbitals brings, so the crystal may be unstable against one.", "The values with spin–orbit coupling rest on a further run, with no atom moved. All the others leave it out.", "The hull is built from a list of measured and predicted phases of these elements, in the same method. Most of those were relaxed by a learned potential and then loosely by DFT, which in a few left the potential's cell as it was.", "In our tests the cohesive energies of 22 transition metals missed by 0.4 eV per atom on average, and a compound carries its elements' errors in proportion.", "The states at the Fermi level are averaged over about 0.1 eV.", "A label such as Ta1 counts that element's sites, in the structure's order.", "The formation energy is relative to bcc Ta, bcc Nb and fcc Al."], "values": {"formation_energy_eV_per_atom": -0.069, "energy_above_hull_meV_per_atom": 61, "cohesive_energy_eV_per_atom": 7.29, "band_gap_eV": 0.0, "states_at_fermi_level_per_eV_per_atom": 1.02, "unenhanced_sommerfeld_coefficient_mJ_per_K2_per_mol_of_atoms": 2.4, "density_g_per_cm3": 14.15, "volume_Å3_per_atom": 17.68, "magnetic_order": "none", "formation_energy_with_spin_orbit_eV_per_atom": -0.072, "band_gap_with_spin_orbit_eV": 0.0, "states_at_fermi_level_with_spin_orbit_per_eV_per_atom": 1.04, "dimensions_of_bonding": 3, "is_polar": false, "nearest_neighbours_Å": {"Ta–Nb": 2.77, "Ta–Ta": 2.84, "Ta–Al": 2.85}, "neighbours": {"Ta1": "10 Ta (4 at 2.84, 4 at 3.28 and 2 at 3.30 Å), 2 Nb at 2.85 Å and 2 Al at 2.85 Å", "Ta2": "2 Nb at 2.77 Å, 10 Ta at 2.84 to 3.54 Å and 2 Al at 2.91 Å", "Ta3": "10 Ta (6 at 2.84, 2 at 2.86 and 2 at 3.30 Å), 2 Al at 3.20 Å and 2 Nb at 3.35 Å", "Nb": "12 Ta (4 at 2.77, 4 at 2.85 and 4 at 3.35 Å) and 2 Al at 3.30 Å", "Al": "12 Ta (4 at 2.85, 4 at 2.91 and 4 at 3.20 Å) and 2 Nb at 3.30 Å"}, "lowest_mixture_of_other_formulas": [{"formula": "Ta7Al", "space_group": "F4_132", "share_of_atoms": 0.5, "formation_energy_eV_per_atom": -0.124, "structure_is_from": "our own calculations"}, {"formula": "Ta", "space_group": "P-42_1m", "share_of_atoms": 0.312, "formation_energy_eV_per_atom": -0.01, "lies_below_the_elements_reference": true, "structure_is_from": "the Materials Project"}, {"formula": "Nb2Al", "space_group": "P4_2/mnm", "share_of_atoms": 0.188, "formation_energy_eV_per_atom": -0.349, "structure_is_from": "the Materials Project"}], "energy_above_that_mixture_meV_per_atom": 61}, "structure": {"cell": {"a": 6.593, "b": 9.283, "c": 4.622}, "sites": [["Ta", "4e", 0.25, 0.25, 0], ["Ta", "4h", 0.2316, 0, 0.5], ["Ta", "4j", 0, 0.2609, 0.5], ["Nb", "2a", 0, 0, 0], ["Al", "2b", 0.5, 0, 0]], "relaxed_in": "r²SCAN", "before_relaxation": {"source": "a calculated one from the Alexandria database", "space_group": "Cmmm", "cell": {"a": 6.613, "b": 9.321, "c": 4.653}, "sites": [["Ta", "4e", 0.25, 0.25, 0], ["Ta", "4h", 0.2333, 0, 0.5], ["Ta", "4j", 0, 0.2602, 0.5], ["Nb", "2a", 0, 0, 0], ["Al", "2b", 0.5, 0, 0]]}}, "notes_on_the_results": {"notes": ["Another structure of this formula, one from our own calculations in space group I2_12_12_1, lies 60 meV per atom below the crystal. That structure has a formation energy of −0.129 eV per atom and 17.8 Å³ per atom, and is listed with 16 atoms in its primitive cell. On its own mesh of k-points, that structure's gap is zero in r²SCAN.", "No lower state came from starting with parallel or opposed spins."]}, "run_times": {"relaxation_and_ground_state": ["The learned potential PET-MAD, first guess at the structure, which DFT may not use (8 atoms): 16 s on 4 vCPUs (Intel Xeon).", "r²SCAN single point, 13 runs (8 atoms): from 9 s (216 k-points, light settings) to 30 s (216 k-points, spin-polarised, light settings) on 4 vCPUs (AMD EPYC), summing to 3.4 min.", "r²SCAN relaxation (8 atoms, 256 k-points, 6 steps): 5 s on 16 vCPUs (AMD EPYC).", "r²SCAN single point with band energies (8 atoms, 288 k-points, bands at 260 k-points): 10 s on 16 vCPUs (AMD EPYC).", "r²SCAN single point with density of states (8 atoms, 175 k-points, 1,400-point k-mesh for the density of states): 7 s on 16 vCPUs (AMD EPYC).", "r²SCAN+SOC single point with density of states (8 atoms, 175 k-points, 1,400-point k-mesh for the density of states): 23 s on 16 vCPUs (AMD EPYC).", "Together these used 27 vCPU-minutes."]}}